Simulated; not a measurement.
{"material": "amorphous Sn₅₃Si₂₇Ga₂₀ oxide", "family": "amorphous oxide semiconductors", "design": {"base": "Sn", "second": "Si", "second_percent": 27, "third": "Ga", "third_percent": 20, "fourth": null, "fourth_percent": 0}, "nominal_atomic_percent": {"Ga": 6.9, "O": 65.52, "Si": 9.31, "Sn": 18.28}, "method": "One cell of this glass, which learned potentials quenched from the melt and DFT then relaxed. One cell's values scatter about the glass's. Springs kept the hot anions from pairing. So fast a quench leaves more disorder than a real glass has, and the composition may really crystallise or unmix. VASP then calculated the cells in r²SCAN+rVV10 at one k-point, without spin. A cell counts as relaxed if no force is over 0.15 eV/Å. A learned potential proposes how the ions follow a strain or a field, and directions in which it slides are pinned. That can leave one cell's modulus a fifth too high. The moduli are Voigt's averages, an upper bound. Neighbours are counted within 1.32 times the cation's usual distance to its three nearest anions, and their means are over the cations. The mean bond length averages each kind of bond's median. The formation energy is from the elements' crystals and molecules, whose runs had their own cutoff and k-meshes, with no correction. The electrons' responses are plain r²SCAN's. The spectrum is of independent electrons on a finer mesh, with the empty bands raised by HSE06's shift. Tauc's line is fitted where α is 30,000 to 200,000 per cm, and no gap is given where it ends well below the cells' lowest transitions. The index is at 633 nm, from ε∞ in a finite field, with that spectrum's dispersion.", "check_against_measurements": {"summary": "Against measurements on dense films and bulk glasses of oxides and oxynitrides, this method's mean error, and its root-mean-square error in a change, were: density 1% low and 5% (45 cases); Young's modulus 18% low and 21% (29 cases); index 1% high and 3% (34 cases); dielectric constant κ 3% low and 37% (76 cases); Tauc gap 13% low and 23% (31 cases, and 1 with no value). Over amorphous materials of all sorts, they were 1% high and 2% for 50 bond lengths, and 1% high and 13% for 53 coordination numbers. No formation energy or thermal conductivity was compared.", "properties": {"density": {"bar": "met", "least_change_taken_as_resolved": "12%"}, "Young's modulus": {"bar": "missed, with an error in a change of 21% (23% among films), against a bar of 11% and 64% for predicting no change", "least_change_taken_as_resolved": "26%"}, "refractive index": {"bar": "missed, with an error in a change of 4.1% among films, against a bar of 3.5% and 19% for predicting no change", "least_change_taken_as_resolved": "7%"}, "dielectric constant κ": {"bar": "missed, with an error in a change of 37% (45% among films), against a bar of 15% and 90% for predicting no change", "least_change_taken_as_resolved": "57%"}, "mean bond length": {"bar": "missed, with an error in a change of 2.7% among films, against a bar of 2% and 22% for predicting no change", "least_change_taken_as_resolved": "4%"}, "mean coordination number": {"bar": "missed, with an error in a change of 13% (15% among films), against a bar of 10% and 69% for predicting no change", "least_change_taken_as_resolved": "17%"}}}, "atoms_in_the_cell": {"Ga": 6, "O": 63, "Si": 9, "Sn": 18}, "density_g_per_cm3": 5.182, "youngs_modulus_gpa": 92.324, "mean_coordination": 5.03, "mean_bond_length_angstrom": 1.939, "formation_energy_ev_per_atom": -2.081, "static_dielectric_constant": 11.324, "refractive_index": 1.879, "tauc_gap_ev": 2.891, "bulk_modulus_gpa": 88.263, "shear_modulus_gpa": 34.822, "electronic_dielectric_constant": 3.41, "hse06_gap_between_levels_at_gamma_ev": 2.734, "failures": [], "structure_from_the_learned_potential": {"cubic_cell_side_angstrom": 10.72, "positions_angstrom": {"Ga": [[5.638, 5.529, 10.59], [8.446, 8.255, 6.015], [8.214, 8.208, 3.192], [5.765, 10.23, 8.239], [10.347, 5.996, 4.064], [7.302, 0.345, 4.324]], "O": [[6.124, 1.151, 7.582], [7.781, 9.346, 4.643], [0.332, 9.596, 4.713], [2.517, 5.365, 9.084], [10.339, 1.371, 4.536], [4.994, 7.177, 6.884], [8.24, 0.665, 6.159], [3.29, 5.32, 6.607], [8.507, 0.585, 2.695], [4.009, 9.732, 0.958], [7.066, 4.274, 2.606], [0.901, 6.423, 5.444], [2.111, 8.055, 6.942], [9.197, 7.352, 4.642], [3.613, 6.979, 4.568], [2.667, 7.391, 0.997], [1.235, 9.776, 1.742], [3.092, 9.615, 4.241], [0.415, 6.294, 0.264], [1.654, 3.789, 1.252], [2.142, 1.954, 5.505], [8.043, 2.879, 0.204], [7.286, 9.094, 1.503], [5.214, 7.367, 0.545], [4.448, 3.525, 3.648], [1.033, 3.92, 3.717], [9.761, 3.261, 2.248], [3.557, 1.982, 0.315], [10.514, 2.578, 9.943], [1.011, 7.125, 3.144], [1.787, 0.27, 9.856], [4.707, 3.09, 6.572], [7.056, 2.139, 4.06], [4.16, 4.788, 0.853], [6.36, 6.891, 9.12], [8.4, 1.759, 8.61], [9.693, 8.892, 2.227], [2.81, 2.461, 8.241], [9.592, 4.516, 5.195], [5.716, 5.383, 5.32], [0.91, 1.522, 2.112], [3.609, 8.359, 9.443], [5.519, 4.352, 9.206], [6.231, 9.857, 10.0], [7.753, 6.636, 6.878], [6.076, 1.755, 1.481], [3.947, 10.451, 7.759], [6.803, 8.901, 7.412], [8.763, 4.38, 8.898], [10.258, 6.627, 7.928], [9.646, 9.079, 7.235], [6.967, 6.899, 3.007], [7.477, 3.278, 6.556], [3.556, 0.994, 2.736], [9.323, 5.921, 2.451], [4.807, 0.734, 5.164], [1.254, 0.075, 7.384], [10.438, 1.993, 7.062], [0.662, 8.581, 9.316], [7.356, 5.971, 0.601], [0.566, 4.314, 7.185], [5.68, 10.29, 3.241], [8.885, 8.198, 9.699]], "Si": [[4.188, 10.701, 3.867], [4.4, 6.218, 5.698], [10.024, 8.124, 8.594], [6.417, 7.322, 7.584], [3.873, 8.218, 0.29], [0.609, 3.171, 2.324], [7.727, 5.714, 2.238], [8.934, 2.933, 9.624], [7.579, 1.767, 7.226]], "Sn": [[3.937, 4.134, 8.151], [2.286, 9.42, 8.447], [0.518, 7.886, 1.392], [10.488, 10.695, 2.99], [2.217, 5.446, 0.38], [7.955, 2.52, 2.146], [9.086, 4.936, 7.08], [4.349, 2.916, 1.841], [5.934, 3.49, 4.977], [1.477, 6.114, 7.328], [10.317, 0.138, 6.168], [0.989, 1.744, 8.658], [1.925, 8.06, 4.737], [5.924, 10.513, 1.228], [0.521, 3.1, 5.46], [2.427, 0.528, 1.046], [3.633, 1.388, 6.607], [7.17, 7.981, 10.604]]}}, "structure_relaxed_by_dft": {"cubic_cell_side_angstrom": 10.693, "positions_angstrom": {"Ga": [[5.642, 5.514, 10.536], [8.406, 8.231, 6.023], [8.184, 8.182, 3.194], [5.758, 10.192, 8.204], [10.316, 5.96, 4.051], [7.241, 0.347, 4.334]], "O": [[6.089, 1.172, 7.584], [7.759, 9.329, 4.641], [0.309, 9.556, 4.705], [2.514, 5.353, 9.051], [10.328, 1.361, 4.525], [4.956, 7.14, 6.878], [8.2, 0.671, 6.161], [3.27, 5.301, 6.552], [8.479, 0.586, 2.688], [4.005, 9.716, 0.952], [7.039, 4.262, 2.635], [0.908, 6.38, 5.416], [2.088, 8.03, 6.926], [9.164, 7.316, 4.652], [3.592, 6.988, 4.528], [2.651, 7.375, 0.979], [1.239, 9.741, 1.746], [3.066, 9.621, 4.273], [0.404, 6.239, 0.263], [1.689, 3.763, 1.248], [2.16, 1.951, 5.503], [8.016, 2.884, 0.226], [7.273, 9.077, 1.511], [5.208, 7.345, 0.557], [4.407, 3.542, 3.625], [1.043, 3.923, 3.703], [9.738, 3.273, 2.248], [3.567, 1.962, 0.29], [10.503, 2.557, 9.94], [1.0, 7.104, 3.118], [1.782, 0.27, 9.827], [4.722, 3.109, 6.529], [7.057, 2.153, 4.07], [4.164, 4.779, 0.825], [6.336, 6.868, 9.104], [8.38, 1.748, 8.616], [9.661, 8.87, 2.215], [2.827, 2.466, 8.227], [9.567, 4.484, 5.178], [5.712, 5.41, 5.265], [0.894, 1.516, 2.091], [3.619, 8.336, 9.411], [5.528, 4.334, 9.145], [6.233, 9.828, 9.965], [7.717, 6.574, 6.866], [6.059, 1.764, 1.488], [3.94, 10.41, 7.72], [6.794, 8.851, 7.368], [8.767, 4.374, 8.9], [10.222, 6.606, 7.905], [9.613, 9.062, 7.247], [6.922, 6.88, 3.003], [7.476, 3.301, 6.566], [3.534, 1.005, 2.732], [9.29, 5.915, 2.438], [4.837, 0.745, 5.142], [1.234, 0.064, 7.367], [10.399, 1.992, 7.047], [0.675, 8.54, 9.325], [7.346, 5.936, 0.598], [0.579, 4.281, 7.18], [5.657, 10.266, 3.222], [8.875, 8.175, 9.714]], "Si": [[4.173, 10.684, 3.859], [4.376, 6.214, 5.654], [10.002, 8.095, 8.593], [6.388, 7.272, 7.559], [3.871, 8.199, 0.292], [0.616, 3.164, 2.313], [7.693, 5.7, 2.237], [8.923, 2.927, 9.625], [7.555, 1.783, 7.23]], "Sn": [[3.937, 4.147, 8.1], [2.281, 9.393, 8.425], [0.501, 7.859, 1.363], [10.455, 10.66, 2.982], [2.22, 5.433, 0.372], [7.94, 2.514, 2.16], [9.034, 4.894, 7.061], [4.326, 2.919, 1.818], [5.92, 3.522, 4.918], [1.46, 6.093, 7.305], [10.273, 0.134, 6.162], [0.998, 1.752, 8.623], [1.894, 8.044, 4.717], [5.923, 10.497, 1.213], [0.531, 3.089, 5.442], [2.42, 0.525, 1.039], [3.669, 1.397, 6.597], [7.152, 7.956, 10.594]]}}, "run_times": ["melt and quench on the learned potential PET-MAD-S 1.6 (with VASP's single points, to correct its pressure), 6 runs (96 to 101 atoms): 2,518 to 5,595 s each on 16 vCPUs (AMD EPYC, Intel Xeon).", "r²SCAN+rVV10 relaxation in VASP, 6 runs (96 to 101 atoms): 667 to 1,538 s each on 16 vCPUs (AMD EPYC, Intel Xeon).", "r²SCAN response to a field in VASP, 4 runs (96 to 101 atoms): 1,358 to 3,740 s each on 16 vCPUs (AMD EPYC, Intel Xeon).", "r²SCAN+rVV10 force constants in VASP, 4 runs (96 to 101 atoms): 1,333 to 2,523 s each on 16 vCPUs (AMD EPYC, Intel Xeon).", "r²SCAN+rVV10 elastic constants in VASP, 6 runs (96 to 101 atoms): 2,257 to 3,285 s each on 16 vCPUs (AMD EPYC, Intel Xeon).", "HSE06 levels in VASP, 4 runs (96 to 101 atoms): 219 to 310 s each on 16 vCPUs (AMD EPYC, Intel Xeon).", "r²SCAN optical spectrum in VASP, 4 runs (96 to 101 atoms): 1,002 to 2,256 s each on 16 vCPUs (AMD EPYC, Intel Xeon).", "r²SCAN response to a field in VASP (again, by damped steps, as the Born charges had missed their sum rule) (101 atoms): 6,851 s on 16 vCPUs (AMD EPYC)."]}